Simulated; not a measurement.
{"material": "amorphous Zr₇₅N₂₅", "family": "amorphous metals", "design": {"base": "Zr", "second": "N", "second_percent": 25, "third": null, "third_percent": 0, "fourth": null, "fourth_percent": 0}, "nominal_atomic_percent": {"N": 25.0, "Zr": 75.0}, "method": "The learned potential PET-MAD-S 1.6 cooled 6 melts of about 100 atoms (starting temperature 3300 to 3800 K) at 74 to 220 K/ps, with its pressure corrected to DFT's, to 45% of their starting temperature, and then to 300 K in a few ps. r²SCAN then relaxed each glass's atoms and volume at 0 K. Where there is nitrogen, springs keep its atoms from pairing while a cell is hot, so a real melt might lose that nitrogen as gas. So fast a quench leaves more disorder than a real glass has, and the composition may really crystallise or unmix. VASP then calculated the cells in r²SCAN at one k-point, without spin. A cell counts as relaxed if no force is over 0.15 eV/Å. For the moduli, our DFT code relaxed the atoms of each cell further, to a tolerance of 0.01 eV/Å, in r²SCAN at one k-point, at VASP's volume and with spin treated as in VASP. In the cells that gave moduli, no atom moved by more than 0.15 Å. Our DFT code then relaxed the atoms again under each of six strains, at ±1%. A cell gives no moduli if an atom then moves by over 0.15 Å. The cells that stay elastic may be stiffer than the others. A standard error from two or three cells can be far too small. One k-point is coarse for a metal, so a finer mesh could move the moduli either way. The moduli are Voigt's averages, an upper bound. Neighbours are counted within the mean of their solid-angle shells (but within 0.4 Å of the sum of their covalent radii for a pair with N), and their means are over the atoms. The mean bond length averages each kind of bond's median. The formation energy is from the elements' crystals and molecules, whose runs had their own cutoff and k-meshes, with no correction.", "check_against_measurements": {"summary": "Against measurements on amorphous metals, this method's mean error, and its root-mean-square error in a change, were: density 3% high and 9% (31 cases); Young's modulus 9% low and 17% (58 cases, and 2 with no value). Over amorphous materials of all sorts, they were 1% high and 2% for 50 bond lengths, and 1% high and 13% for 53 coordination numbers. No formation energy or thermal conductivity was compared. Magnetisations were compared almost only for alloys rich in Fe, Co and Ni. The spins start parallel, so a dilute alloy can keep a moment here and really be no ferromagnet, as Co₄₅Y₅₅ did, with 0.12 T. Moduli for which DFT relaxed the atoms under strain, as here, weren't compared with measurements. In those that were, a learned potential proposed how the atoms shift, which relaxes them less fully, and so gives stiffer values. So this record's method is probably further below measured moduli, on average, than that comparison shows.", "properties": {"density": {"bar": "missed, with an error in a change of 9%, against a bar of 5.5% and 80% for predicting no change", "least_change_taken_as_resolved": "10%"}, "Young's modulus": {"bar": "unchecked", "least_change_taken_as_resolved": "22%"}}}, "density_g_per_cm3": {"mean": 6.466, "standard_error": 0.011, "cells": 4}, "youngs_modulus_gpa": {"mean": 117.133, "standard_error": 3.753, "cells": 3}, "mean_coordination": {"mean": 11.03, "standard_error": 0.058, "cells": 4}, "mean_bond_length_angstrom": {"mean": 2.969, "standard_error": 0.003, "cells": 4}, "formation_energy_ev_per_atom": {"mean": -0.795, "standard_error": 0.013, "cells": 4}, "reuss_lower_bound_on_youngs_modulus_gpa": 113.379, "neighbours": {"N": {"Zr": {"number": 5.88, "median_distance_angstrom": 2.273}}, "Zr": {"N": {"number": 1.96, "median_distance_angstrom": 2.273}, "Zr": {"number": 10.787, "median_distance_angstrom": 3.221}}}, "notes_on_the_results": {"remarks": ["1 of the 6 melts showed Bragg peaks at first, and ended amorphous only when cooled again, faster.", "2 of the 6 melts ended with crystallites or stacked layers, and are left out.", "Cell 1 gave no elastic constants. An atom moved by over 0.15 Å under a strain of 1%, which doesn't count as elastic."]}, "run_times": ["tight r²SCAN relaxation in our DFT code, 4 runs (97 to 103 atoms): 31 to 96 s each on 16 vCPUs (AMD EPYC, Intel Xeon).", "r²SCAN relaxations in our DFT code at a strain of each sign, 19 runs (97 to 103 atoms): 55 to 188 s each on 16 vCPUs (AMD EPYC, Intel Xeon)."]}